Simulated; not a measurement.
{"formula": "CoMnTe2", "space_group": "P-4m2", "property": "one free layer's structure and bands, and the energy to peel it off the crystal", "method": {"name": "r²SCAN+rVV10", "program": "dft", "known_error": "Layers with moments or a Hubbard U are all but untested against measurement, and in our tests of r²SCAN+rVV10 on others its exfoliation energies lay within the wide scatter of measurements for three crystals and 35% under the one measurement for a fourth, and of gapless layers only graphene has been compared, whose work function it put 0.3 eV too low."}, "notes": ["The layer is polar, so its work functions are for its lower face and then its upper one, by the heights in its structure.", "The layer's values leave out spin–orbit coupling.", "The free layer keeps the order of spins that it has within the crystal, and no other was tried.", "r²SCAN can give a metal moments that the real one lacks, so the layer's may be false, and so may the bands that it has with them.", "The crystal's spins or orbitals distort it. The bulk structure given here averages that out, but the layer keeps it, and its strain and contacts are counted from the distorted crystal.", "The shortest contact between the crystal's layers is Te–Te.", "The layer was relaxed with about 14 Å of vacuum between its images, keeping its symmetry, and wasn't tested for distortions or unstable vibrations. Its cell is converged to about 0.3% by its stress, with any steps made between relaxations in fixed cells.", "The space group and the ground state are the bulk crystal's, as are the sizes of the errors in the later notes, though their warnings about the method hold for the layer too.", "The remaining notes are on the crystal's structure and ground state.", "r²SCAN+rVV10 can give a metal moments that are too large, or that the real one lacks, and can choose the wrong order.", "r²SCAN puts the magnetic metals Cr, Fe and Co too low in energy beside many of their compounds, so this crystal's energy above the hull may be too high."], "caution": "The crystal's structure or ground state is in some doubt; see the notes after the results.", "values": {"exfoliation_energy_meV_per_Å2": 21.6, "exfoliation_energy_meV_per_atom": 87, "layer_band_gap_eV": 0.0, "layer_states_at_fermi_level_per_eV_per_atom": 0.37, "layer_work_function_eV": [4.71, 4.81], "layer_step_in_vacuum_level_eV": 0.11, "layer_magnetic_order": "antiferromagnetic", "layer_thickness_between_outermost_nuclei_Å": 3.42, "layer_strain_when_freed_percent": {"least": -0.2, "greatest": 0.3}, "layer_spacing_in_the_crystal_Å": 6.28, "shortest_contact_between_layers_Å": 3.98}, "structure": {"free_layer": {"layer_group_in_its_standard_setting": "pm11", "cell": {"a": 4.022, "b": 8.036, "gamma": 90.0}, "columns": ["element", "x", "y", "height_Å", "moment_within_its_sphere_μB"], "atoms": [["Co", 0.0, 0.1173, -0.004, 2.03], ["Co", 0.0, 0.6173, -0.004, -2.03], ["Mn", 0.5, 0.3826, 0.0, -3.89], ["Mn", 0.5, 0.8826, 0.0, 3.89], ["Te", 0.0, 0.3616, -1.709, 0.05], ["Te", 0.0, 0.8616, -1.709, -0.05], ["Te", 0.5, 0.1341, 1.709, 0.06], ["Te", 0.5, 0.6341, 1.709, -0.06]], "relaxed_in": "r²SCAN+rVV10"}, "bulk_crystal": {"cell": {"a": 4.018, "c": 6.288}, "sites": [["Co", "1a", 0, 0, 0], ["Mn", "1b", 0.5, 0.5, 0], ["Te", "2g", 0, 0.5, 0.2718]], "relaxed_in": "r²SCAN+rVV10", "starting_structure": "a calculated one from the Alexandria database"}}, "ground_state": {"method": "r²SCAN+rVV10", "program": "dft", "energy_above_hull_meV_per_atom": 117, "magnetic_order": "antiferromagnetic"}, "notes_on_the_results": {"notes": ["The cell given is the layer's magnetic one, with 2 times the area of its chemical cell.", "The remaining notes are on the crystal's structure and ground state.", "In its magnetic order, a distortion strains the crystal by up to 2.5% and shifts atoms by up to 0.08 Å, which is averaged out in the structure that is given."]}, "run_times": {"this_property": ["r²SCAN+rVV10 single point, 5 runs (8 atoms, spin-polarised): from 16 s (98 k-points, cell with vacuum) to 1.9 min (1,078 k-points) on 16 vCPUs (AMD EPYC), summing to 4.9 min.", "r²SCAN+rVV10 relaxation in a fixed cell, 4 runs (8 atoms, 98 k-points, spin-polarised, cell with vacuum): from 22 s to 29 s (both of those: 4 steps) on 16 vCPUs (AMD EPYC), summing to 99 s.", "r²SCAN+rVV10 single point with band energies (8 atoms, 98 k-points, bands at 126 k-points, spin-polarised, cell with vacuum): 45 s on 16 vCPUs (AMD EPYC).", "Together these used 2.0 vCPU-hours."]}}